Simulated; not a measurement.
{"material": "an amorphous solid of 100.0% C by atoms, at 3.4 g/cm³", "nominal_atomic_percent": {"C": 100.0}, "how_its_cells_were_made": "Learned potentials (NEPs) cooled 6 melts of about 100 atoms (starting temperature 6000 to 6500 K) at 53 to 230 K/ps, at the stated density. Of several coolings of each, the amorphous one of lowest energy was annealed by the learned potential PET-MAD. The amorphous ones were 6 from NEP89. VASP, in r²SCAN+rVV10 without spin, then relaxed each glass's atoms at 0 K. Springs hindered gas molecules from forming while it was hot. The density is an input. So fast a quench leaves far more dangling bonds than a real film has, and the composition may really crystallise or unmix.", "cell": "Number 4 of 6. One cell's values scatter about the glass's.", "atoms_in_the_cell": {"C": 100}, "structure": {"method": "A learned potential's quench, last relaxed in r²SCAN+rVV10 by our DFT code.", "cubic_cell_side_angstrom": 8.371, "positions_angstrom": {"C": [[0.48, 7.69, 5.37], [0.35, 2.73, 1.42], [0.91, 6.64, 2.57], [7.67, 2.52, 7.44], [5.63, 4.1, 2.18], [3.89, 3.34, 5.39], [6.07, 4.54, 8.27], [4.42, 8.01, 4.49], [2.01, 6.93, 3.58], [4.6, 7.01, 0.95], [0.24, 3.37, 2.81], [4.09, 5.51, 0.92], [7.93, 5.43, 1.3], [7.11, 1.49, 4.25], [6.19, 2.49, 3.68], [7.77, 4.82, 2.7], [5.69, 5.74, 6.16], [6.34, 2.56, 2.16], [4.01, 3.78, 6.79], [8.13, 0.5, 2.44], [0.92, 8.23, 0.3], [1.19, 4.85, 4.29], [5.27, 4.66, 0.92], [2.3, 7.45, 0.31], [1.6, 3.87, 3.13], [0.89, 2.6, 5.23], [4.03, 1.97, 1.74], [3.26, 5.89, 5.73], [1.56, 8.21, 4.3], [5.75, 1.95, 6.22], [2.5, 2.65, 3.46], [7.28, 1.29, 0.02], [4.52, 2.02, 5.31], [3.88, 2.76, 3.0], [8.12, 0.45, 6.27], [1.5, 1.17, 0.17], [7.2, 5.59, 5.88], [6.96, 0.28, 3.33], [2.05, 4.59, 1.91], [4.31, 4.15, 2.99], [5.5, 4.37, 6.96], [3.4, 0.66, 2.31], [5.87, 7.2, 1.83], [6.68, 0.88, 5.63], [2.82, 7.3, 6.22], [5.73, 7.1, 6.92], [7.55, 4.7, 0.06], [6.4, 4.9, 3.13], [4.8, 1.93, 3.87], [3.17, 1.34, 5.64], [7.33, 4.14, 5.47], [2.44, 3.94, 0.58], [5.74, 0.27, 2.43], [5.11, 1.8, 7.55], [3.35, 7.63, 1.63], [4.58, 7.42, 7.87], [4.51, 6.66, 3.87], [0.14, 5.76, 3.6], [0.59, 4.03, 5.42], [7.15, 7.08, 7.86], [0.96, 5.87, 7.19], [0.37, 1.86, 6.47], [6.59, 3.24, 6.51], [5.83, 7.99, 5.38], [4.56, 5.69, 5.05], [2.09, 1.43, 2.63], [3.01, 8.34, 5.14], [3.29, 7.68, 7.56], [4.56, 0.54, 3.35], [5.44, 1.54, 1.55], [3.4, 5.22, 2.27], [1.79, 6.09, 0.15], [7.25, 6.88, 1.1], [0.92, 0.91, 3.35], [7.83, 6.61, 4.75], [2.8, 1.55, 7.07], [6.25, 3.95, 4.3], [7.97, 8.35, 7.71], [0.16, 2.1, 4.0], [0.0, 3.45, 0.04], [4.68, 4.31, 4.5], [1.49, 2.05, 7.4], [1.41, 6.77, 6.05], [5.83, 1.36, 0.17], [6.69, 7.36, 4.18], [3.0, 4.86, 6.85], [3.79, 2.44, 7.7], [7.84, 5.82, 7.3], [1.77, 1.98, 1.28], [2.45, 2.5, 4.95], [3.3, 6.63, 2.89], [2.98, 5.19, 8.33], [3.21, 2.67, 0.72], [1.36, 3.53, 7.87], [1.44, 4.49, 6.75], [5.86, 6.44, 3.21], [0.13, 7.72, 1.64], [1.1, 5.67, 1.44], [2.02, 5.95, 4.83], [7.68, 1.73, 1.5]]}}, "density": {"method": "It's an input.", "g_per_cm3": 3.4}, "pressure": {"method": "The static pressure at that density, in r²SCAN+rVV10 by our DFT code.", "known_error": "It was within 1.5 GPa of VASP's in 19 films. It depends on the quench, and isn't a prediction of a deposited film's stress.", "caution": "Some of these results are doubtful; see the notes after them.", "gpa": 10.5, "notes_on_the_results": {"caution": ["At this density the quenched network is strongly compressed, so the values below aren't those of a film that is free of stress."]}}, "thermal_conductivity": {"method": "Calculated by the harmonic theory of Allen and Feldman, in r²SCAN+rVV10 without spin, by our plane-wave PAW DFT code. That relaxed the cell's atoms again at its volume, to 0.003 eV/Å, and found its force constants by perturbation theory, at 500 eV and the k-point (¼, ¼, ¼). They were interpolated to 4×4×4 wavevectors, with the long-ranged forces of the Born charges. A mode's diffusivity sums its couplings to the others by the heat flux, and we gave that sum's delta function a Gaussian's standard deviation of 3.2 meV, which is four spacings of the lower half of the modes. The modes have Bose–Einstein statistics, and the structure is frozen at every temperature. Anharmonicity, the long free paths of sound waves, any electrons' heat and a film's interfaces are left out.", "known_error": "It failed its check, and can read far too low. For 17 films of silicon nitride, silicon and carbon at room temperature, it gave a median 0.7 of the measured value, and 0.4 to 1.0 for eight in ten. It told them apart no better than one constant does. Hydrogenated silicon came out at a third of the measured value, and a bulk diamond-like carbon at under a tenth. Three carbon films read 0.8 to 1.5 at room temperature, and 0.4 to 0.9 at 100 K.", "cautions": ["Some of these results are doubtful; see the notes after them."], "at_300_k_w_per_m_k": 2.81, "along_x_y_and_z_at_300_k_w_per_m_k": [2.88, 2.56, 3.0], "by_temperature_w_per_m_k": {"100 K": 0.489, "150 K": 1.07, "200 K": 1.69, "250 K": 2.29, "300 K": 2.81, "400 K": 3.62, "500 K": 4.16, "600 K": 4.53}, "notes_on_the_results": {"cautions": ["In this cell, halving or doubling the Gaussian changes the value at 300 K by 25%.", "In this cell, halving or doubling the Gaussian changes the value at 100 K by 61%."]}}, "dielectric_response": {"method": "Perturbation theory in r²SCAN+rVV10 by our DFT code, on a shifted 2×2×2 mesh, with the ions' part from the harmonic modes at Γ. One soft mode can dominate that part in a cell.", "known_error": "These weren't checked against measurements, and defect levels in a quenched cell's gap can inflate them. In 16 cells the electronic constant was a median 7% above that of a method in VASP, and the static one 11%.", "electronic_dielectric_constant": 6.58, "static_dielectric_constant": 6.76, "mean_born_charges_e": {"C": 0.0}}, "run_times": ["r²SCAN+rVV10 relaxation, perturbation theory with a field and Allen–Feldman sums in our DFT code (100 atoms): 339 s on 16 vCPUs (AMD EPYC)."]}